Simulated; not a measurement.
{"formula": "C12H12F6N4Si", "space_group": "P-1", "property": "refractive index and optical absorption", "method": {"name": "r²SCAN+rVV10 by independent particles, moved to HSE06's gap, without excitons, local fields, phonons or spin–orbit coupling", "program": "dft", "known_error": "In our tests on three crystals of molecules or rare-gas atoms the refractive index was 6 to 9% too high, partly because their relaxed cells are denser than the measured ones."}, "notes": ["Local fields, which are strong in a molecule or a molecular ion, would lower the index most along its bonds, and can halve the birefringence.", "The onsets rest on HSE06's gap, which is too narrow in such crystals, and leave out excitons, which lower a real edge and so take back much of that error, or reverse it. In our two tests, that gap lay 0.3 and 0.4 eV above the measured edge of absorption.", "Coordinates of k are in the reciprocal axes of the conventional cell.", "The remaining notes are on the crystal's structure and ground state.", "In a crystal of molecules, the gap in r²SCAN+rVV10 was typically 35 to 45% narrower than by G₀W₀ in our tests."], "structure": {"cell": {"a": 6.392, "b": 6.799, "c": 8.633, "alpha": 86.41, "beta": 71.95, "gamma": 61.34}, "sites": [["Si", "1a", 0, 0, 0], ["C", "2i", 0.0528, 0.608, 0.6027], ["C", "2i", 0.1097, 0.4775, 0.3306], ["C", "2i", 0.1633, 0.5835, 0.4337], ["C", "2i", 0.3191, 0.8554, 0.4375], ["C", "2i", 0.4901, 0.9006, 0.3266], ["C", "2i", 0.5006, 0.611, 0.2166], ["N", "2i", 0.3277, 0.6737, 0.366], ["N", "2i", 0.4008, 0.2529, 0.8077], ["H", "2i", 0.0904, 0.6928, 0.6842], ["H", "2i", 0.1894, 0.4646, 0.1989], ["H", "2i", 0.1921, 0.9353, 0.5581], ["H", "2i", 0.2567, 0.2613, 0.9081], ["H", "2i", 0.4423, 0.5332, 0.8642], ["H", "2i", 0.4575, 0.9715, 0.6716], ["F", "2i", 0.0063, 0.2454, 0.0296], ["F", "2i", 0.0183, 0.0451, 0.8029], ["F", "2i", 0.3175, 0.8535, 0.9431]], "relaxed_in": "r²SCAN+rVV10", "starting_structure": "a measured one from the Crystallography Open Database"}, "values": {"refractive_index_at_long_wavelengths": 1.73, "electronic_permittivity": 2.98, "refractive_index_at_589_nm": 1.77, "refractive_index_at_589_nm_by_polarisation": {"at 56° from a": 1.49, "at 35° from c": 1.81, "at 38° from a": 1.98}, "birefringence_at_long_wavelengths": 0.425, "birefringence_at_589_nm": 0.485, "abbe_number": 22, "onset_of_direct_absorption_at_1_per_μm_eV": 4.54, "onset_above_band_gap_eV": 0.09, "onset_of_direct_absorption_at_10_per_μm_eV": 4.54, "direct_absorption_at_589_nm_per_μm": 0, "efficiency_of_an_ideal_solar_cell_0.5_μm_thick_by_direct_absorption_percent": 0.0}, "ground_state": {"method": "r²SCAN+rVV10", "program": "dft", "energy_above_hull_meV_per_atom": 191, "magnetic_order": "none"}, "notes_on_the_results": {"notes": ["Every transition is moved up by 0.77 eV, which makes the least direct gap 4.54 eV, as in HSE06. The band gap in HSE06 is 4.45 eV, and without phonons nothing is absorbed between the two.", "The transition across r²SCAN+rVV10's least direct gap, at the zone-boundary point k = (0, 0, 0.5), is allowed: its Kane energy 2|p|²/m is 2.31 eV, as a mean over polarisations.", "Some polarisation reaches 1 per μm at 4.54 eV, and at 5.59 eV all of them do, a spread of 1.06 eV. The first polarisation lies at 27° from a and the last at 38° from a, 61° apart.", "Up to 12 eV, the mean ε₂, smoothed by 0.1 eV, has 6 peaks, of which the lowest in energy and the most prominent are 4.3 at 4.7 eV, 2.3 at 5.4 eV, 2.9 at 6.4 eV and 1.8 at 7.7 eV."]}, "run_times": {"this_property": ["HSE06 single point with band energies (35 atoms, 18 k-points, bands at 6 k-points): 15 s on 16 vCPUs (AMD EPYC).", "r²SCAN+rVV10 single point with independent-particle optics (35 atoms, 60 k-points, 143 bands, k·p interpolation between the k-points): 22 s on 16 vCPUs (AMD EPYC).", "r²SCAN+rVV10 single point with independent-particle optics (35 atoms, 60 k-points, 1 k-point for the optics, 52 empty bands): 13 s on 16 vCPUs (AMD EPYC).", "Together these used 13 vCPU-minutes."]}}